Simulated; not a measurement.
{"formula": "ZnGa2Te4", "space_group": "I-4", "property": "surface energy and band edges", "of": {"face": "(1 1 0)", "termination": "half a plane of GaTe2, with Te at 1.98 Å beneath it as cut"}, "method": {"name": "r²SCAN+rVV10 on a slab, with HSE06 for the band edges that are marked so", "program": "dft", "known_error": "In our tests on ten faces, ionisation energies were on average 0.4 eV off in HSE06 and 0.8 in r²SCAN, and up to 1.1 and 1.7 too low (MgO), and seven faces' affinities 0.3 and 0.4 eV off on average, and up to 0.9 and 1.2; the surface energy is untested."}, "notes": ["The band edges are the crystal's own, and leave out the face's states in the gap.", "The cut leaves half of one plane on each side, and a face that ends in a whole plane can have very different values.", "The cut breaks 4.0 Ga–Te (2.63 Å) and 2.0 Zn–Te (2.65 Å) bonds per nm², for the two new faces together.", "The slab is bare and stoichiometric. A learned potential (PET-OMat) chose its cut and starting positions, from which r²SCAN+rVV10 relaxed it, with its middle held. A reconstruction may have been missed.", "The remaining notes are on the crystal's structure and ground state.", "The gap in r²SCAN+rVV10 is typically 20 to 30% too narrow, by our tests.", "With spin–orbit coupling a gap in r²SCAN+rVV10 is usually too narrow, so it needn't be nearer the real one than the gap without."], "caution": "Some of these results are doubtful; see the notes after them.", "values": {"surface_energy_J_per_m2": 0.58, "ionisation_energy_eV": 5.66, "electron_affinity_eV": 4.28, "ionisation_energy_hse06_eV": 5.9, "electron_affinity_hse06_eV": 4.1, "gap_at_face_eV": 1.12, "filled_surface_states_above_valence_top_eV": 0.26, "tensile_surface_stress_averaged_over_directions_N_per_m": 0.3, "outer_atoms_move_out_from_slab_middle_A": {"Te": {"least": -0.16, "greatest": 0.09}, "Ga": -0.51}}, "structure": {"cell": {"a": 5.971, "c": 11.811}, "sites": [["Zn", "2a", 0, 0, 0], ["Ga", "2b", 0, 0, 0.5], ["Ga", "2c", 0, 0.5, 0.25], ["Te", "8g", 0.2327, 0.2645, 0.6335]], "relaxed_in": "r²SCAN+rVV10", "starting_structure": "a calculated one from the Materials Project", "slab": {"atoms": 84, "thickness_A": 25.3, "surface_cell": {"a": 8.44, "b": 11.81, "gamma": 90.0}}}, "ground_state": {"method": "r²SCAN+rVV10", "program": "dft", "energy_above_hull_meV_per_atom": 0, "magnetic_order": "none"}, "notes_on_the_results": {"notes": ["Relaxing moves Te atoms by up to 1.3 Å, so the values are of a face that has rearranged, and may no longer end as it was cut.", "The final run, on a finer mesh than the relaxation's, leaves forces of up to 0.08 eV/Å, so the moves are rough.", "The values leave out spin–orbit coupling, which takes the crystal's gap from 1.38 to 1.11 eV, and can move both band edges.", "Another cut of this face, which the learned potential puts about as low or lower, wasn't calculated to the end or failed a check."]}, "run_times": {"this_property": ["The learned potential PET-OMat, first guess at the structure, which DFT may not use (7 atoms): 9 s on 4 vCPUs (AMD EPYC).", "The learned potential PET-OMat, screening and relaxations of candidate slabs, 5 runs (at most 128 atoms): from 45 s (1 face) to 3.5 min (14 faces) on 16 vCPUs, summing to 7.1 min.", "r²SCAN+rVV10 single point, 31 runs: from 8 s (14 atoms, 40 k-points) to 7.0 min (84 atoms, 32 k-points, cell with vacuum) on 16 vCPUs (AMD EPYC), summing to 38 min.", "r²SCAN+rVV10 single point, 4 runs: from 11 s (7 atoms, 54 k-points) to 18 s (14 atoms, 36 k-points) on 4 vCPUs (AMD EPYC), summing to 58 s.", "r²SCAN+rVV10 single point, 3 runs (7 atoms): from 8 s (64 k-points) to 1.7 min (1,024 k-points) on 4 vCPUs, summing to 2.0 min.", "r²SCAN+rVV10 single point (14 atoms, 36 k-points): 9 s on 16 vCPUs (Intel Xeon).", "r²SCAN+rVV10 relaxation in a fixed cell, 6 runs (cell with vacuum): from 32 s (28 atoms, 6 k-points, 5 steps) to 2.0 min (84 atoms, 4 k-points, 6 steps) on 16 vCPUs (AMD EPYC), summing to 7.8 min.", "r²SCAN+rVV10 single point with band energies, 3 runs (cell with vacuum): from 90 s (42 atoms, 8 k-points, bands at 18 k-points) to 2.9 min (84 atoms, 6 k-points, bands at 14 k-points) on 16 vCPUs (AMD EPYC), summing to 6.7 min.", "r²SCAN+rVV10 single point with band energies, 2 runs (7 atoms, bands at 1 k-point): 8 s (32 k-points) and 9 s (75 k-points) on 4 vCPUs (AMD EPYC).", "HSE06 single point with band energies (7 atoms, 75 k-points, bands at 4 k-points): 24 s on 16 vCPUs (AMD EPYC).", "HSE06 single point, 3 runs (cell with vacuum): from 1.7 min (28 atoms, 6 k-points) to 3.7 min (56 atoms, 4 k-points) on 16 vCPUs (AMD EPYC), summing to 9.0 min.", "Together these used 19 vCPU-hours.", "These runs were for 10 cuts of its faces together."]}}